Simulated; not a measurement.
{"formula": "CaCuPdF6", "space_group": "P4_2nm", "property": "relaxed structure and formation energy", "method": {"name": "r²SCAN", "program": "dft", "known_error": "On oxides and halides in our tests, it missed measured formation enthalpies by 0.07 eV per atom and volumes by 1% on average. Its competing phases and elements may have used any of our builds. Put on one zero, their energies agreed within 0.13 meV per atom in nine of ten, but about one magnetic run in fifty ended in another state."}, "notes": ["A learned potential took the relaxation's first steps, and DFT finished it. No distortion of lower symmetry was looked for, except any that an order of spins or orbitals brings, so the crystal may be unstable against one.", "The hull is built from a list of measured and predicted phases of these elements, in the same method. Most of those were relaxed by a learned potential and then loosely by DFT, which in a few left the potential's cell as it was.", "In our tests the cohesive energies of 22 transition metals missed by 0.4 eV per atom on average, and a compound carries its elements' errors in proportion.", "A label such as F1 counts that element's sites, in the structure's order.", "Our list of phases has no other structure of this formula, so none was compared.", "r²SCAN can choose the wrong magnetic order, or give one to a crystal that really has none."], "caution": "Some of these results are doubtful; see the notes after them.", "values": {"formation_energy_eV_per_atom": -2.438, "energy_above_hull_meV_per_atom": 73, "cohesive_energy_eV_per_atom": 4.14, "band_gap_eV": 0.83, "gap_is_direct": false, "least_direct_gap_eV": 0.96, "density_g_per_cm3": 4.41, "volume_Å3_per_atom": 13.56, "magnetic_order": "antiferromagnetic", "kind_of_order_is_decided_in_this_method": true, "net_moment_μB_per_formula_unit": 0.0, "dimensions_of_bonding": 3, "is_polar": true, "nearest_neighbours_Å": {"Cu–F": 1.92, "Pd–F": 2.13, "Ca–F": 2.2}, "neighbours": {"Ca": "6 F (2 at 2.20, 2 at 2.25 and 2 at 2.31 Å) [CaF₆ octahedron, angles 73 to 101°]", "Cu": "6 F (2 at 1.92, 2 at 2.08 and 2 at 2.09 Å) [CuF₆ octahedron, angles 75 to 102°]", "Pd": "6 F (2 at 2.13, 2 at 2.17 and 2 at 2.25 Å) [PdF₆ octahedron, angles 72 to 100°]", "F1": "1 Cu at 2.09 Å, 1 Pd at 2.17 Å and 1 Ca at 2.20 Å", "F2": "1 Cu at 2.08 Å, 1 Pd at 2.13 Å and 1 Ca at 2.25 Å", "F3": "1 Cu at 1.92 Å, 1 Pd at 2.25 Å and 1 Ca at 2.31 Å"}, "shortest_distances_of_other_pairs_Å": {"Ca–Pd": 3.34, "Ca–Cu": 3.38, "Cu–Pd": 3.41}, "lowest_mixture_of_other_formulas": [{"formula": "CaCuF4", "space_group": "I4/mcm", "share_of_atoms": 0.667, "formation_energy_eV_per_atom": -3.06, "structure_is_from": "the Materials Project"}, {"formula": "PdF2", "space_group": "Pa-3", "share_of_atoms": 0.333, "formation_energy_eV_per_atom": -1.412, "structure_is_from": "the Materials Project"}], "energy_above_that_mixture_meV_per_atom": 73}, "structure": {"cell": {"a": 4.909, "c": 10.131}, "sites": [["Ca", "2a", 0, 0, 0], ["Cu", "2a", 0, 0, 0.3339], ["Pd", "2a", 0, 0, 0.6705], ["F", "4c", 0.1837, 0.1837, 0.4971], ["F", "4c", 0.1936, 0.1936, 0.1778], ["F", "4c", 0.2228, 0.2228, 0.8312]], "relaxed_in": "r²SCAN", "before_relaxation": {"source": "a calculated one from the Alexandria database", "space_group": "P4_2nm", "cell": {"a": 4.999, "c": 10.149}, "sites": [["Ca", "2a", 0, 0, 0], ["Cu", "2a", 0, 0, 0.3326], ["Pd", "2a", 0, 0, 0.6693], ["F", "4c", 0.1833, 0.1833, 0.4961], ["F", "4c", 0.1971, 0.1971, 0.1797], ["F", "4c", 0.2117, 0.2117, 0.8271]]}}, "notes_on_the_results": {"notes": ["Through its 6 F, Ca shares edges with 1 Cu and 1 Pd, and corners with 4 Cu and 4 Pd. Through its 6 F, Cu shares edges with 1 Ca and 1 Pd, and corners with 4 Ca and 4 Pd. Through its 6 F, Pd shares edges with 1 Ca and 1 Cu, and corners with 4 Ca and 4 Cu.", "The formation energy is relative to fcc Ca, fcc Cu, fcc Pd (ferromagnetic in r²SCAN, unlike the real metal; the moments lower that metal by about 10 meV per Pd atom) and F₂ molecules.", "The PdF₂ in the mixture lies 2 meV per atom below its usual form, which is in space group P4_2/mnm (COD 2310524).", "The band gap is indirect, from R to M. The least direct gap lies at a point near k = (0.33, 0.33, 0.46). Here k is in the reciprocal axes of the conventional cell.", "Without a U, the gap in r²SCAN of a compound with moments on an open d shell can be several times too narrow."]}, "run_times": {"relaxation_and_ground_state": ["The learned potential PET-MAD, first guess at the structure, which DFT may not use (18 atoms): 11 s on 4 vCPUs (Intel Xeon).", "r²SCAN single point, 10 runs (18 atoms): from 14 s (72 k-points, light settings) to 30 s (72 k-points, spin-polarised, light settings) on 4 vCPUs (AMD EPYC), summing to 4.2 min.", "r²SCAN single point, 13 runs (spin-polarised): from 12 s (36 atoms, 36 k-points, light settings) to 26 s (36 atoms, 54 k-points, light settings) on 16 vCPUs (AMD EPYC), summing to 4.2 min.", "r²SCAN relaxation, 3 runs (18 atoms, 72 k-points, spin-polarised): from 16 s (5 steps) to 25 s (7 steps) on 16 vCPUs (AMD EPYC), summing to 64 s.", "r²SCAN single point with band energies, 2 runs (18 atoms, 192 k-points, spin-polarised): 42 s (bands at 87 k-points) and 49 s (bands at 127 k-points) on 16 vCPUs (AMD EPYC).", "Together these used 2.1 vCPU-hours."]}}